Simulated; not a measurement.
{"formula": "YCdZn", "space_group": "P-62m", "property": "optical response and colour of a metal", "method": {"name": "r²SCAN", "program": "dft", "known_error": "In our tests on 21 metals, its reflectance near 633 nm missed the measured one by 4 percentage points in the median, but by 19 to 28 in copper, TiN and AuAl₂, and in an earlier test by 38 in VN."}, "notes": ["The spectrum is that of independent particles, without local fields or spin–orbit coupling. The free electrons' damping isn't calculated, but taken as 0.1 eV. The transitions between bands are smeared by 0.1 eV, and their lifetimes, which would smooth peaks and dips, are left out.", "A reflectance is a flat surface's at normal incidence, and the colour is that of its mirror reflection in daylight. They and ε are means over polarisations. The film is free-standing and has that mean ε, and the sunlight is AM1.5G. The sphere is far smaller than the wavelength, and a value for a range is a mean over photon energy. The dip is the lowest clear local minimum from 390 to 750 nm, and its place is only rough.", "The lowest plasmon is taken as the first energy at which ε₁ rises through zero with an ε₂ under 2, or under 5 if that zero is sharp. The strongest peak of energy loss can lie far higher. Over 8 eV ε₁ often grazes zero, so the plasmon can be many eV wide, and another zero could have counted. Its energy hasn't been tested against measurement."], "values": {"unscreened_plasma_energy_of_free_electrons_eV": 3.68, "least_unscreened_plasma_energy_over_polarisations_eV": 2.56, "polarisation_of_plasmon_and_onset": "along c", "lowest_plasmon_eV": 12.14, "interband_onset_eV": null, "reflectance_percent": {"450 nm": 53, "550 nm": 59, "633 nm": 57, "650 nm": 56}, "permittivity_at_633_nm": {"ε1": -0.28, "ε2": 23}, "dip_in_reflectance": {"wavelength_nm": 400, "reflectance_percent": 42}, "interband_ε2": {"0.5 eV": 46, "0.75 eV": 27, "1 eV": 24, "1.25 eV": 25, "1.5 eV": 23, "2 eV": 23, "3 eV": 8.8, "5 eV": 6.4}, "plasmonic_quality_−ε1/ε2_at_633_nm": 0.01, "colour_CIELAB": {"L*": 81, "a*": -5, "b*": 5, "C*": 7}, "sunlight_absorbed_by_an_opaque_piece_percent": 42, "daylight_through_a_10_nm_film_percent": 22, "width_of_hyperbolic_range_eV": 0.0, "absorption_of_a_small_sphere_in_water_um2_per_um3": {"400 to 700 nm": 19, "700 to 1350 nm": 5.8}, "mean_interband_ε2_from_800_to_2500_nm": 26}, "structure": {"cell": {"a": 7.525, "c": 4.004}, "sites": [["Y", "3f", 0.4105, 0, 0], ["Cd", "3g", 0.7454, 0, 0.5], ["Zn", "1a", 0, 0, 0], ["Zn", "2d", "1/3", "2/3", 0.5]], "relaxed_in": "r²SCAN", "starting_structure": "a calculated one from the Open Quantum Materials Database"}, "ground_state": {"method": "r²SCAN", "program": "dft", "energy_above_hull_meV_per_atom": 0, "magnetic_order": "none"}, "notes_on_the_results": {"notes": ["The free electrons' plasma energy is 3.68 eV (2.6 across c and 5.2 along c). The plasmon is given for light polarised along c, where the crystal conducts best. That polarisation's ε₁ first rises through zero at 3.34 eV, but with an ε₂ of 8.6 that is too damped to count as a plasmon. The lowest zero that is sharp, or has little loss, is the plasmon at 12.14 eV.", "Up to 8 eV, the mean ε₂ of the transitions between bands has a local peak of 5.0 at 6.4 eV. For light polarised along c, the ε₂ of the transitions between bands is already over 1 at 0.3 eV, the lowest energy that is looked at, so no onset is given. A clear window, in which it stays under 1 just above the plasmon, is looked for only where the plasmon lies under 5 eV.", "At 633 nm, by axis, ε is 2.2 + 25i across c and −5.2 + 19i along c. Depending on the polarisation, it reflects 56% across c and 59% along c, a contrast of 3 points.", "The absorption of a small sphere of it in water has no strong, clear peak between 0.5 and 5 eV, but rises to 81 μm² per μm³ by 5 eV. The sphere's plasmon needs ε₁ near −3.5 and a small ε₂.", "From 0.69 eV to 2.03 eV, ε₁ is negative for one polarisation and positive for another, and that is the widest of several such stretches. But to count as hyperbolic it has to be larger in size than ε₂ in both, and no such range is 0.05 eV wide. Within that stretch it comes nearest at 1.16 eV, where ε is 6.5 + 29i across c and −7.4 + 19i along c."]}, "run_times": {"this_property": ["r²SCAN single point with independent-particle optics (9 atoms, 396 k-points, 137 bands, k·p interpolation between the k-points): 82 s on 4 vCPUs (Intel Xeon)."]}}